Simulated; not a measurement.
{"formula": "CoFeV4O12", "space_group": "P1", "property": "Bader charges", "method": {"name": "r²SCAN+U (U = 2.3 eV on Co, 2.5 eV on Fe and 1 eV on V), with Bader's analysis of the density", "program": "our DFT code", "known_error": "In our tests on over 100 crystals, our DFT code's and VASP's mean charges of an element differed by 0.01 e in the median, and by about 0.3 e at most, in perchlorates, where our DFT code's match a calculation with all the electrons."}, "notes": ["Sites are numbered by element in the order of the structure's list, and are given only where an element's atoms differ by 0.05 e or more.", "A Bader charge is not an oxidation state: in a salt it's usually smaller, and in an alloy it also counts how the atoms share the space.", "Our own script averages the atoms' charges, and gives any maximum of the density on a bond between two like atoms of a non-metal or metalloid to those atoms.", "The remaining notes are on the crystal's structure and ground state.", "In our tests on oxides, the gap in r²SCAN with a U missed measured ones by 0.5 eV on average, and was about as often too wide as too narrow.", "r²SCAN+U can choose the wrong magnetic order, or give one to a crystal that really has none.", "With a U, an order of the d orbitals can distort a crystal far more than it really does."], "caution": "The crystal's structure or ground state is in some doubt; see the notes after the results.", "values": {"mean_charges_e": {"Co": 1.52, "Fe": 1.6, "V": 2.31, "O": -1.03}, "charges_of_unlike_sites_e": {"O1": -0.98, "O2": -1.05, "O3": -1.05, "O4": -1.05, "O5": -1.06, "O6": -0.99, "O7": -0.99, "O8": -1.06, "O9": -1.05, "O10": -1.05, "O11": -1.05, "O12": -0.98}, "mean_basin_volumes_Å3": {"Co": 9.2, "Fe": 9.3, "V": 7.4, "O": 15.9}}, "structure": {"cell": {"a": 5.796, "b": 6.7, "c": 6.727, "alpha": 84.06, "beta": 74.82, "gamma": 74.68}, "sites": [["Co", "1a", 0, 0, 0], ["Fe", "1a", 0.5003, 0.83, 0.1713], ["V", "1a", 0.0098, 0.5256, 0.8788], ["V", "1a", 0.4928, 0.3009, 0.2959], ["V", "1a", 0.5076, 0.708, 0.6994], ["V", "1a", 0.992, 0.1189, 0.4756], ["O", "1a", 0.0297, 0.2962, 0.9973], ["O", "1a", 0.1027, 0.951, 0.2836], ["O", "1a", 0.1973, 0.2813, 0.4395], ["O", "1a", 0.3052, 0.5446, 0.7326], ["O", "1a", 0.3907, 0.8798, 0.8894], ["O", "1a", 0.4723, 0.5317, 0.1805], ["O", "1a", 0.5294, 0.8239, 0.4699], ["O", "1a", 0.6106, 0.1106, 0.1239], ["O", "1a", 0.6951, 0.266, 0.459], ["O", "1a", 0.8032, 0.5608, 0.7187], ["O", "1a", 0.8967, 0.7175, 0.0474], ["O", "1a", 0.9759, 0.9993, 0.7034]], "relaxed_in": "r²SCAN+U (U = 2.3 eV on Co, 2.5 eV on Fe and 1 eV on V)", "starting_structure": "a calculated one from the Materials Project"}, "ground_state": {"method": "r²SCAN+U", "program": "our DFT code", "energy_above_hull_meV_per_atom": 11, "magnetic_order": "ferromagnetic", "kind_of_order_is_decided_in_this_method": false}, "notes_on_the_results": {"notes": ["The remaining notes are on the crystal's structure and ground state.", "The crystal's structure is within 0.1 Å of space group C2.", "The crystal's relaxation began in space group C2 with 18 atoms in the primitive cell, and didn't keep that symmetry.", "The magnetic order is undecided, since the lowest states are too close to rank with confidence.", "The gap depends on the order: in r²SCAN+U and on the same k-points, another state, with opposed spins and no net moment, has a gap that is 0.05 eV wider."]}, "run_times": {"this_property": ["Our DFT code, r²SCAN+U single point with Bader charges (18 atoms, 210 k-points, spin-polarised): 2.2 min on 16 vCPUs (AMD EPYC)."]}}